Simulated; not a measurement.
{"formula": "BiGeF7", "space_group": "P2_1", "property": "lattice thermal conductivity", "of": {"temperature_K": 300}, "method": {"name": "the phonons' Boltzmann equation with three-phonon, four-phonon and isotope scattering, and wave-like tunnelling between branches, on forces from r²SCAN", "program": "The DFT code, phono3py 4.13 and FourPhonon 1.3, with our own scripts for the force constants", "known_error": "In our test of r²SCAN near 300 K on 7 crystals with such strongly damped phonons, it was typically a factor of 1.4 from the measured value, and mostly too low."}, "notes": ["The crystal is taken as perfectly ordered, and any mixing of its elements on one kind of site, as in a solid solution, would usually lower the conductivity, and greatly if their masses differ widely.", "The conductivity is a mean over directions, for the perfect lattice as it is at 0 K, whether or not that survives to this temperature.", "The force constants were fitted to the forces in 142 randomly displaced supercells, with Born charges found by perturbation theory with r²SCAN.", "The strongest bonds set the cubic forces' share, which says little of a loosely held atom.", "The carriers' medians are weighted by the heat that each mode carries, and that of the free path needn't be the product of the other two. These medians follow whichever modes still carry the heat, so more scattering can raise them.", "Branches are counted from the lowest at each wavevector.", "The phonons' mesh has 405 wavevectors, and a listed mode's share of the heat is that of all its equivalent wavevectors together. The modes nearest Γ also stand for the longer waves that the mesh misses, so their shares, and those of the lowest frequencies, depend on the mesh. The four-phonon rates are sampled at random, so the lifetime and share of a mode that is scattered mostly that way can be far off.", "Tunnelling between branches is in the conductivity, and is left out of the shares of the heat and of the medians.", "Wavevectors q are in the reciprocal axes of the conventional cell.", "The vibrations are calculated without spin–orbit coupling, which can shift them with such heavy atoms.", "The remaining notes are on the crystal's structure and ground state.", "Without spin–orbit coupling, the gap in r²SCAN of a compound of Pb, Bi or Po can be far wider than the real one, as it is in PbTe and Bi₂Te₃.", "With spin–orbit coupling a gap in r²SCAN is usually too narrow, so it needn't be nearer the real one than the gap without."], "caution": "Some of these results are doubtful; see the notes after them.", "structure": {"cell": {"a": 5.972, "b": 5.356, "c": 8.046, "beta": 100.42}, "sites": [["Bi", "2a", 0.1673, 0, 0.1833], ["Ge", "2a", 0.3004, 0.0203, 0.7191], ["F", "2a", 0.0474, 0.8403, 0.7177], ["F", "2a", 0.0884, 0.6513, 0.0335], ["F", "2a", 0.1323, 0.3064, 0.7168], ["F", "2a", 0.2492, 0.0163, 0.4943], ["F", "2a", 0.357, 0.039, 0.9489], ["F", "2a", 0.4523, 0.7126, 0.2842], ["F", "2a", 0.4762, 0.7482, 0.732]], "relaxed_in": "r²SCAN", "starting_structure": "a guess, made by putting other elements into another crystal's structure, and relaxing or resizing it with learned potentials"}, "values": {"conductivity_W_per_m_K": 1.1, "conductivity_by_axis_W_per_m_K": {"a": 1.1, "b": 1.2, "c": 1.1}, "principal_conductivities_W_per_m_K": [1.0, 1.1, 1.2], "isotopically_pure_conductivity_W_per_m_K": 1.1, "conductivity_in_100_nm_grains_W_per_m_K": 1.0, "conductivity_by_axis_within_one_100_nm_grain_W_per_m_K": {"a": 1.0, "b": 1.1, "c": 0.99}, "frequency_below_which_heat_is_carried_in_100_nm_grains_cm-1": {"50%": 44, "90%": 467}, "percent_of_heat_by_the_lowest_three_branches_in_100_nm_grains": 70, "lattice_thermal_diffusivity_mm2_per_s": 0.47, "isochoric_heat_capacity_MJ_per_m3_K": 2.46, "heat_carriers": {"median_free_path_nm": 7.5, "median_speed_km_per_s": 2.1, "median_lifetime_ps": 3.5, "percent_of_heat_capacity_that_carries_half_the_heat": 0.97}, "frequency_below_which_heat_is_carried_cm-1": {"50%": 42, "90%": 383}, "percent_of_heat_by_frequency_cm-1": {"0 to 100": 80, "100 to 200": 6, "200 to 300": 2, "300 to 400": 3, "400 to 500": 4, "500 to 600": 2, "over 600": 4}, "percent_of_heat_by_branch": {"1": 31, "2": 27, "3": 15, "4": 2, "5": 1, "6": 2, "7 to 54": 22}, "modes_that_carry_the_most_heat": [{"branch": 1, "at": "q = (0, 1/9, 0)", "equivalent_wavevectors": 2, "frequency_cm-1": 13, "speed_km_per_s": 2.0, "lifetime_ps": 38, "percent_of_heat": 2.7}, {"branch": 2, "at": "q = (0, 0, 1/5)", "equivalent_wavevectors": 2, "frequency_cm-1": 20, "speed_km_per_s": 2.4, "lifetime_ps": 19, "percent_of_heat": 2.3}, {"branch": 1, "at": "q = (0, 0, 1/5)", "equivalent_wavevectors": 2, "frequency_cm-1": 16, "speed_km_per_s": 1.8, "lifetime_ps": 32, "percent_of_heat": 2.3}, {"branch": 2, "at": "q = (0, 1/9, 1/5)", "equivalent_wavevectors": 4, "frequency_cm-1": 30, "speed_km_per_s": 3.0, "lifetime_ps": 7.4, "percent_of_heat": 2.3}, {"branch": 3, "at": "q = (0, 0, 1/5)", "equivalent_wavevectors": 2, "frequency_cm-1": 39, "speed_km_per_s": 4.3, "lifetime_ps": 5.6, "percent_of_heat": 2.2}, {"branch": 1, "at": "q = (1/9, 1/9, 0)", "equivalent_wavevectors": 4, "frequency_cm-1": 13, "speed_km_per_s": 1.7, "lifetime_ps": 24, "percent_of_heat": 2.0}, {"branch": 3, "at": "q = (0, 1/9, 1/5)", "equivalent_wavevectors": 4, "frequency_cm-1": 42, "speed_km_per_s": 3.7, "lifetime_ps": 4.4, "percent_of_heat": 2.0}, {"branch": 2, "at": "q = (1/9, 1/9, 0)", "equivalent_wavevectors": 4, "frequency_cm-1": 20, "speed_km_per_s": 2.1, "lifetime_ps": 16, "percent_of_heat": 2.0}], "heat_capacity_weighted_anharmonic_linewidth_percent_of_frequency": 4.5, "cubic_forces_at_classical_thermal_displacements_percent_of_harmonic": 17, "four_phonon_percent_of_heat_carrying_phonons_scattering": 21, "tunnelling_percent_of_conductivity": 29}, "ground_state": {"method": "r²SCAN", "program": "dft", "energy_above_hull_meV_per_atom": 0, "magnetic_order": "none"}, "notes_on_the_results": {"notes": ["The direction of the lowest principal value lies 33° from a.", "The conductivity would be 23% higher without four-phonon scattering, and unchanged in the relaxation-time approximation.", "Our own correction for the longest sound waves, which phono3py's mesh samples poorly, gives 10% of the conductivity.", "The grains' walls are taken to scatter every phonon. The conductivity in grains includes 0.33 W/(m K) of tunnelling, which was calculated again with the walls' scattering added to the modes' widths. The values by axis within one grain include tunnelling.", "Tunnelling isn't calculated again for the mean values without four-phonon scattering and with one isotope of each element, but is held at 0.33 W/(m K).", "By the fitted force constants, the lowest optical mode at Γ is 66 cm⁻¹, moving the atoms mostly along a, with 70% of its kinetic energy on Bi, 16% on F and 14% on Ge; and the lowest mode of the waves that double the cell, at q = (0, 0, 1/2), is 31 cm⁻¹, moving the atoms mostly along b, with 57% of its kinetic energy on Bi, 28% on F and 16% on Ge. Under 40 cm⁻¹ the fit can be off by tens of cm⁻¹, and can hide a weak instability. A mode can be low because its atoms are heavy, so these shares needn't show which atom is held most loosely.", "At 300 K its phonons are strongly damped. Heat then also shifts their frequencies, which is left out, and can change the value by a third or more.", "A separate calculation of its harmonic spectrum, by frozen waves, found no imaginary mode at its own wavevectors."]}, "run_times": {"this_property": ["Drawing of randomly displaced supercells: 3 s on 4 vCPUs (AMD EPYC).", "r²SCAN single point, 50 runs: from 12 s (54 atoms, 4 k-points) to 30 s (90 atoms, 2 k-points) on 4 vCPUs (AMD EPYC), summing to 19 min.", "r²SCAN single point, 96 runs: from 7 s (72 atoms, 4 k-points) to 27 s (90 atoms, 2×2×2 k-mesh) on 16 vCPUs, summing to 19 min.", "r²SCAN DFPT permittivity and Born charges with their ground state (18 atoms, 36 k-points, further k-points of its own for the field's response): 17 s on 16 vCPUs (AMD EPYC).", "phono3py and FourPhonon, phonon Boltzmann transport with three-phonon scattering and randomly sampled four-phonon processes, after a fit of force constants to given forces (18 atoms, 405 three-phonon q-points): 12 min on 16 vCPUs (AMD EPYC).", "Together these used 9.8 vCPU-hours."]}}